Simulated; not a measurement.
{"formula": "CsFe(CO3)2", "space_group": "R-3", "property": "magnetic ordering temperature, exchange couplings and magnons", "method": {"name": "r²SCAN+U (U = 2.5 eV on Fe) fit to collinear orders' energies, with a classical Monte Carlo", "program": "The DFT code and UppASD 6.0.2", "known_error": "On oxides and fluorides with a U it was mostly too low, and came within a quarter of the measured ordering temperature for 7 of 9 in our first test but only 1 of 11 in a second, where it gave 0.1 to 2 times the measured one, and it was far too high for a ferromagnetic iodide."}, "notes": ["These values belong to the calculated collinear order, which may well not be the real one, and another order would have others.", "The couplings are from the energies of collinear orders, with the relaxed crystal held. 14 runs were made, in cells of up to 40 atoms. The k-meshes have 18 to 49 points.", "The model leaves out anisotropy, which can hold a collinear order against a small gain.", "The Curie–Weiss temperature is much rougher than an ordering temperature, and can have the wrong sign where couplings compete.", "A coupling's neighbours are the number of such pairs that an atom of its first site has, on average.", "With the same couplings, quantum spins S would have mean-field and Curie–Weiss temperatures (S + 1)/S times as large as these classical ones.", "With a U the couplings and magnons may still be too strong. Classical spins order too low, which can hide that in the temperature.", "The remaining notes are on the crystal's structure and ground state.", "In our tests on oxides, the gap in r²SCAN with a U missed measured ones by 0.5 eV on average, and was about as often too wide as too narrow.", "r²SCAN+U can choose the wrong magnetic order, or give one to a crystal that really has none."], "caution": "Some of these results are doubtful; see the notes after them.", "structure": {"cell": {"a": 4.876, "c": 20.531}, "sites": [["Cs", "3a", 0, 0, 0], ["Fe", "3b", 0, 0, 0.5], ["C", "6c", 0, 0, 0.2212], ["O", "18f", 0.0453, 0.4386, 0.8898]], "relaxed_in": "r²SCAN+U (U = 2.5 eV on Fe)", "starting_structure": "a guess, made by putting other elements into another crystal's structure, and relaxing or resizing it with learned potentials"}, "values": {"neel_temperature_K": null, "mean_field_temperature_K": null, "curie_weiss_temperature_K": -99, "model_keeps_the_order": false, "magnon_bandwidth_meV": null, "mean_spins_with_what_they_induce_μB": {"Fe": 5.0}, "chief_couplings": [{"pair": "Fe–Fe", "distance_Å": 4.88, "neighbours": 6, "spins": "67% opposed", "J_meV": -4.24}, {"pair": "Fe–Fe", "distance_Å": 8.45, "neighbours": 6, "spins": "67% opposed", "J_meV": -0.02}, {"pair": "Fe–Fe", "distance_Å": 8.86, "neighbours": 6, "spins": "opposed", "J_meV": 0.0}]}, "ground_state": {"method": "r²SCAN+U", "program": "dft", "energy_above_hull_meV_per_atom": 0, "magnetic_order": "antiferromagnetic"}, "notes_on_the_results": {"notes": ["They are fitted to E = −Σ J e·e over pairs of unit vectors, so a positive J favours parallel spins. There are 4 couplings, out to 8.9 Å, which take in those of longer bonds. Of the couplings, 1 is too small to tell from none, and taken as none. The fit misses the energies by 0.01 meV per spin, where those energies span 17 meV per spin.", "All of one atom's couplings add up to: Fe +8.55 meV. In such a sum each counts as positive where it favours this order. In the model, parallel spins lie 17 meV per spin above this order, with the structure held.", "Cooled in UppASD, the model ends in a spiral or canted state, 2.0 meV per spin below this order. That gain is 31.9% of the cooled state's energy. In that state the Fe–Fe pairs at 4.88 Å that are parallel in this order have a mean cosine of −0.50, and the Fe–Fe pairs at 4.88 Å that are opposed in this order have a mean cosine of −0.50.", "In a classical Monte Carlo (UppASD) the cooled state orders at 15 K, against 49 K in mean field. Since that state isn't the collinear order that was calculated, neither of its temperatures is given as a value. In one direction its order has next to no stiffness, since its layers or chains are hardly coupled or since couplings cancel, and a lone layer or chain of such spins never quite orders. So the Monte Carlo's figure is only an estimate: the temperature at which the order spreads across the finite sample that was simulated, or across one of its layers. Whether and where the real crystal orders would depend on its anisotropy and on quantum fluctuations, which are left out.", "The remaining notes are on the crystal's structure and ground state.", "A non-collinear magnetic order, of which none was calculated, is likely to be lower."]}, "run_times": {"this_property": ["r²SCAN+U single point, 12 runs (spin-polarised): from 9 s (20 atoms, 36 k-points) to 26 s (40 atoms, 3×3×3 k-mesh) on 16 vCPUs, summing to 3.4 min.", "r²SCAN+U single point, 2 runs (20 atoms, 49 k-points, spin-polarised): 20 to 21 s each on 4 vCPUs (Intel Xeon).", "UppASD, classical Heisenberg Monte Carlo temperature scan with the model's ground state (2 spins and 18 couplings per cell, supercells of some thousands of spins): 71 s on 16 vCPUs (AMD EPYC).", "Together these used 76 vCPU-minutes."]}}